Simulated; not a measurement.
{"formula": "SrCu2SiS4", "space_group": "I-42m", "property": "surface energy and band edges", "of": {"face": "(0 0 1)", "termination": "half a plane of Cu, with 2 S at 0.79 Å beneath it as cut"}, "method": {"name": "r²SCAN on a slab, with HSE06 for the band edges that are marked so", "program": "dft", "known_error": "In our tests on ten faces, ionisation energies were on average 0.4 eV off in HSE06 and 0.8 in r²SCAN, and up to 1.1 and 1.7 too low (MgO), and seven faces' affinities 0.3 and 0.4 eV off on average, and up to 0.9 and 1.2; the surface energy is untested."}, "notes": ["The cut leaves half of one plane on each side, and a face that ends in a whole plane can have very different values.", "The cut breaks 10.4 Cu–S (2.38 Å) and 10.4 Sr–S (3.32 Å) bonds per nm², for the two new faces together.", "The slab is bare and stoichiometric. A learned potential (PET-OMat) chose its cut and starting positions, from which r²SCAN relaxed it, with its middle held. A reconstruction may have been missed.", "The remaining notes are on the crystal's structure and ground state.", "r²SCAN puts Cu's and Ag's filled d levels too high, so such a compound's gap is typically 0.6 to 1.1 eV too narrow, and can close."], "structure": {"cell": {"a": 6.21, "c": 8.189}, "sites": [["Sr", "2a", 0, 0, 0], ["Cu", "4d", 0, 0.5, 0.25], ["Si", "2b", 0, 0, 0.5], ["S", "8i", 0.1953, 0.1953, 0.3467]], "relaxed_in": "r²SCAN", "starting_structure": "a calculated one from the Alexandria database", "slab": {"atoms": 40, "thickness_A": 20.5, "surface_cell": {"a": 6.21, "b": 6.21, "gamma": 90.0}}}, "values": {"surface_energy_J_per_m2": 0.34, "ionisation_energy_eV": 5.06, "electron_affinity_eV": 3.34, "ionisation_energy_hse06_eV": 5.68, "electron_affinity_hse06_eV": 3.13, "gap_at_face_eV": 1.72, "tensile_surface_stress_averaged_over_directions_N_per_m": 0.3, "outer_atoms_move_out_from_slab_middle_A": {"Cu": -0.87}}, "ground_state": {"method": "r²SCAN", "program": "dft", "energy_above_hull_meV_per_atom": 31, "magnetic_order": "none"}, "run_times": {"this_property": ["The learned potential PET-OMat, first guess at the structure, which DFT may not use (8 atoms): 8 s on 4 vCPUs (AMD EPYC).", "The learned potential PET-OMat, screening and relaxations of candidate slabs, 3 runs (at most 128 atoms): from 64 s (1 face) to 4.3 min (13 faces) on 16 vCPUs (Intel Xeon), summing to 6.6 min.", "r²SCAN relaxation in a fixed cell, 5 runs (cell with vacuum): from 14 s (24 atoms, 9 k-points, 6 steps) to 46 s (48 atoms, 6 k-points, 8 steps) on 16 vCPUs (Intel Xeon), summing to 2.4 min.", "r²SCAN single point, 7 runs: from 12 s (8 atoms, 96 k-points) to 52 s (32 atoms, 12 k-points, cell with vacuum) on 4 vCPUs (Intel Xeon), summing to 3.4 min.", "r²SCAN single point, 3 runs (cell with vacuum): from 29 s (48 atoms, 8 k-points) to 34 s (48 atoms, 12 k-points) on 16 vCPUs (Intel Xeon), summing to 96 s.", "r²SCAN single point with band energies, 2 runs (bands at 16 k-points, cell with vacuum): 53 s (40 atoms, 16 k-points) and 82 s (48 atoms, 12 k-points) on 16 vCPUs (Intel Xeon).", "r²SCAN single point with band energies (8 atoms, 75 k-points, bands at 1 k-point): 7 s on 4 vCPUs (Intel Xeon).", "HSE06 single point with band energies (8 atoms, 75 k-points, bands at 4 k-points): 15 s on 16 vCPUs (Intel Xeon).", "HSE06 single point, 2 runs (4 k-points, cell with vacuum): 19 s (24 atoms) and 30 s (32 atoms) on 16 vCPUs (Intel Xeon).", "Together these used 4.0 vCPU-hours.", "These runs were for 3 cuts of its faces together."]}}